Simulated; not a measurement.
{"formula": "Ba2As", "space_group": "I4/mmm", "property": "electric field gradients and quadrupole couplings", "method": {"name": "r²SCAN+rVV10", "program": "dft", "known_error": "In our tests on 74 crystals, 83 quadrupole couplings of various elements lay typically 10% from the measured ones, and within 25% four times in five, though small ones can be far off."}, "notes": ["The gradients are for atoms at rest. Vzz is the tensor's principal value of largest size. A coupling is the size of eQVzz/h, for the isotope's tabulated quadrupole moment Q (Stone, IAEA, INDC(NDS)-0833, 2021). A site's number counts its element's sites in the structure's order."], "caution": "Some of these results are doubtful; see the notes after them.", "structure": {"cell": {"a": 4.978, "c": 17.949}, "sites": [["Ba", "4c", 0, 0.5, 0], ["Ba", "4e", 0, 0, 0.1838], ["As", "4e", 0, 0, 0.3672]], "relaxed_in": "r²SCAN+rVV10", "starting_structure": "a calculated one from the Materials Project"}, "values": {"sites": {"Ba1": {"Vzz_1e21_V_per_m2": 15.1, "asymmetry": 0.61, "isotope": "137Ba", "quadrupole_coupling_size_MHz": 85.9, "highest_NQR_line_MHz": 45.5}, "Ba2": {"Vzz_1e21_V_per_m2": -1.49, "asymmetry": 0.0, "isotope": "137Ba", "quadrupole_coupling_size_MHz": 8.51, "highest_NQR_line_MHz": 4.25}, "As": {"Vzz_1e21_V_per_m2": -3.31, "asymmetry": 0.0, "Vzz_axis": "along c (towards a neighbouring Ba)", "isotope": "75As", "quadrupole_coupling_size_MHz": 24.9, "highest_NQR_line_MHz": 12.4}}}, "ground_state": {"method": "r²SCAN+rVV10", "program": "dft", "energy_above_hull_meV_per_atom": 65, "magnetic_order": "none"}, "notes_on_the_results": {"notes": ["By Löwdin's projections, As's p orbital along the axis of Vzz holds 1.34 electrons, and the two across it 1.33 each on average. These counts move charge from anions to cations, so they compare only between sites with like neighbours, and to about 0.03 electron. So small an imbalance says little about the gradient.", "At Ba1 and Ba2, a coarser mesh of k-points may change the gradient by up to a quarter, or by 0.04 × 10²¹ V/m² where it is small."]}, "run_times": {"this_property": ["r²SCAN+rVV10 single point with electric field gradients, 2 runs (6 atoms): 9 s (972 k-points) and 12 s (1,728 k-points) on 16 vCPUs.", "r²SCAN+rVV10 single point (6 atoms, 392 k-points): 10 s on 4 vCPUs (AMD EPYC).", "Together these used 6.3 vCPU-minutes."]}}